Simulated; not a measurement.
{"formula": "Na2CaCeBr8", "space_group": "P2/m", "property": "electric field gradients and quadrupole couplings", "method": {"name": "r²SCAN+rVV10", "program": "dft", "known_error": "In our tests on 74 crystals, 83 quadrupole couplings of various elements lay typically 10% from the measured ones, and within 25% four times in five, though small ones can be far off."}, "notes": ["The gradients are for atoms at rest. Vzz is the tensor's principal value of largest size. A coupling is the size of eQVzz/h, for the isotope's tabulated quadrupole moment Q (Stone, IAEA, INDC(NDS)-0833, 2021). A site's number counts its element's sites in the structure's order.", "Spin–orbit coupling is left out, which can move the gradients at and beside Ce. In our tests it moved some heavy elements' by next to nothing, and Bi's in Bi₂Se₃ by over half.", "The remaining notes are on the crystal's structure and ground state.", "r²SCAN leaves the 4f electron of trivalent Ce at the Fermi level, which can make an insulator a metal. A partly filled 4f shell has several states in r²SCAN, and a calculation can end in one that is up to 0.1 eV per atom above the lowest."], "caution": "Some of these results are doubtful; see the notes after them.", "values": {"sites": {"Na": {"Vzz_1e21_V_per_m2": 0.66, "asymmetry": 0.11, "isotope": "23Na", "quadrupole_coupling_size_MHz": 1.66, "highest_NQR_line_MHz": 0.829}, "Ca": {"Vzz_1e21_V_per_m2": -3.68, "asymmetry": 0.31, "isotope": "43Ca", "quadrupole_coupling_size_MHz": 3.63, "highest_NQR_line_MHz": 0.771}, "Ce": {"Vzz_1e21_V_per_m2": null}, "Br1": {"Vzz_1e21_V_per_m2": 5.89, "asymmetry": 0.95, "Vzz_axis": "towards a neighbouring Ca", "isotope": "79Br", "quadrupole_coupling_size_MHz": 44.0, "highest_NQR_line_MHz": 25.1}, "Br2": {"Vzz_1e21_V_per_m2": 10.8, "asymmetry": 0.28, "Vzz_axis": "towards a neighbouring Ce", "isotope": "79Br", "quadrupole_coupling_size_MHz": 80.3, "highest_NQR_line_MHz": 40.7}, "Br3": {"Vzz_1e21_V_per_m2": -10.4, "asymmetry": 0.61, "Vzz_axis": "at 88° to its shortest bond (to Ce)", "isotope": "79Br", "quadrupole_coupling_size_MHz": 77.7, "highest_NQR_line_MHz": 41.2}}}, "structure": {"cell": {"a": 6.508, "b": 8.595, "c": 6.918, "beta": 92.42}, "sites": [["Na", "2i", 0, 0.2368, 0], ["Ca", "1g", 0.5, 0, 0.5], ["Ce", "1h", 0.5, 0.5, 0.5], ["Br", "2m", 0.2473, 0, 0.1668], ["Br", "2n", 0.2498, 0.5, 0.1661], ["Br", "4o", 0.2606, 0.2624, 0.6518]], "relaxed_in": "r²SCAN+rVV10", "starting_structure": "a calculated one from the Alexandria database"}, "ground_state": {"method": "r²SCAN+rVV10", "program": "dft", "energy_above_hull_meV_per_atom": 38, "magnetic_order": "none"}, "notes_on_the_results": {"notes": ["In 10²¹ V/m², Vzz comes out as +4.19 (asymmetry 0.77) at Ce. That isn't given as a value, since the f shell may be partly filled, and this calculation can't be relied on for which of its orbitals are filled.", "By Löwdin's projections, Br1's p orbital along the axis of Vzz holds 1.84 electrons, and the two across it 1.91 each on average; Br2's p orbital along the axis of Vzz holds 1.71 electrons, and the two across it 1.85 each on average; Br3's p orbital along the axis of Vzz holds 1.85 electrons, and the two across it 1.76 each on average. These counts move charge from anions to cations, so they compare only between sites with like neighbours, and to about 0.03 electron. In our tests an imbalance of under 0.2 electron followed the gradient poorly.", "Where the asymmetry is near 1, Vzz's sign and axis say little.", "The remaining notes are on the crystal's structure and ground state.", "At its size, the gap in r²SCAN+rVV10 is typically 20 to 40% too narrow, by our tests, and can be under half the real one.", "Its Ce comes out tetravalent, with no moment, which is doubtful in a compound without N, O, F or Cl: in our tests Ce was trivalent in all 30 such compounds that had a gap and a measured structure, though most of their formulas ask for that. So the real crystal, if it exists, may have moments on Ce, and then a narrower gap or none, whatever the method's usual error."]}, "run_times": {"this_property": ["r²SCAN+rVV10 single point with electric field gradients (12 atoms, 96 k-points): 19 s on 16 vCPUs (Intel Xeon).", "r²SCAN+rVV10 single point (12 atoms, 96 k-points): 17 s on 16 vCPUs (Intel Xeon).", "Together these used 9.6 vCPU-minutes."]}}